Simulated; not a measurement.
{"formula": "MnCo3N", "space_group": "Pm-3m", "property": "Bader charges", "method": {"name": "r²SCAN, with Bader's analysis of the density", "program": "our DFT code", "known_error": "In our tests on over 100 crystals, our DFT code's and VASP's mean charges of an element differed by 0.01 e in the median, and by about 0.3 e at most, in perchlorates, where our DFT code's match a calculation with all the electrons."}, "notes": ["A Bader charge is not an oxidation state: in a salt it's usually smaller, and in an alloy it also counts how the atoms share the space.", "Our own script averages the atoms' charges, and gives any maximum of the density on a bond between two like atoms of a non-metal or metalloid to those atoms.", "Electrons between the atoms, as in an electride, count as an atom's unless the density has a maximum there.", "The remaining notes are on the crystal's structure and ground state.", "r²SCAN can give a metal moments that are too large, or that the real one lacks, and can choose the wrong order.", "r²SCAN puts the magnetic metals Cr, Fe and Co too low in energy beside many of their compounds, so this crystal's energy above the hull may be too high."], "values": {"mean_charges_e": {"Mn": 0.62, "Co": 0.25, "N": -1.38}, "mean_basin_volumes_Å3": {"Mn": 11.5, "Co": 11.1, "N": 7.8}}, "structure": {"cell": {"a": 3.746}, "sites": [["Mn", "1a", 0, 0, 0], ["Co", "3c", 0, 0.5, 0.5], ["N", "1b", 0.5, 0.5, 0.5]], "relaxed_in": "r²SCAN", "starting_structure": "a calculated one from the Alexandria database"}, "ground_state": {"method": "r²SCAN", "program": "our DFT code", "energy_above_hull_meV_per_atom": 86, "magnetic_order": "ferromagnetic"}, "run_times": {"this_property": ["Our DFT code, r²SCAN single point with Bader charges (5 atoms, 13×13×13 k-mesh, spin-polarised): 31 s on 4 vCPUs (AMD EPYC)."]}}